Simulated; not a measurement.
{"defect": "a vacancy of N", "place": "4.2 Å inside the electrode from interface 1", "stack": "amorphous Ta₂O₅ between TiN(001) electrodes", "series": ["A vacancy of N, in a stack of amorphous Ta₂O₅ between TiN(001) electrodes, by its depth"], "model": "The clean cell has 270 atoms and an area of 116 Å², with sides of 10.8 and 10.8 Å. It repeats the electrode and the oxide with no vacuum, so it's a shorted capacitor with two interfaces, whose outer planes of metal are 18.3 Å apart. The electrode is 5 atomic planes of rock-salt TiN(001). It has r²SCAN's lattice. The oxide has its exact formula, with no further oxygen for the electrode. So thin a glass lies partly in layers along the electrodes. The learned potential PET-MAD melted the oxide and cooled it over 19 ps to its bulk's density, with springs that kept the electrode whole and the layers from mixing. r²SCAN took the lowest of 3 such stacks, tried 28 local disturbances on it (none of the last round lowered it by over 0.06 eV), and relaxed its atoms and period. It is one model, and a real interface has many structures. A barrier comes from a straight line through the oxide's inner potentials, extended towards the metal, though in a glass they can bend. ", "method": "Plane-wave PAW DFT, with waves that fade out about a cutoff of 510 eV and end at 561, a shifted 2×2×1 k-mesh and 0.2 eV of Gaussian smearing, extrapolated to none. The meta-GGA r²SCAN relaxed all the atoms. The screened hybrid HSE06, the meta-GGA LAK and the GGA PBEsol are single points on its structures. Each functional's last run had a search for lower electronic states, and a free spin unless a note says otherwise. A hybrid gives the oxide the widest gap of these, and is the least suited to the metal. The learned potential PET-MAD relaxed 16 starts at this site. r²SCAN relaxed 1 of the resulting forms. Before r²SCAN's lowest form was chosen, another learned potential relaxed 64 distortions of the best so far, which gave no new form to try. The lattice is the clean stack's. Every formation energy includes r²SCAN's step to a 4×4×1 mesh, which is −0.04 eV. The oxide's band edges are its bulk's in the same functional, lined up by the potential at its inner atoms. A glass's lie in the tails of its bands. The cell is neutral, so any charge on the defect comes from the electrodes, whose Fermi level sets it. Every value is for this cell's 8.6 × 10¹³ defects per cm², with no correction to a lone defect. Inside the oxide that density favours smaller charges, lowers a positive defect's levels and raises a negative one's. No value has vibrations or temperature.", "known_errors": "Against 10 measured barriers for electrons, in stacks with stoichiometric interfaces, HSE06 was 1.34 eV off on average (42% of their size), mostly too low. That failed our check, as it did no better between like cases than predicting no change. Against 8 measured barriers for electrons, in stacks with oxidised interfaces, HSE06 was 0.80 eV off on average (25% of their size), mostly too low. That failed our check, as it did no better between like cases than predicting no change. A defect's shift of the barrier had the measured sign in 9 of 9 cases in HSE06, as a median over sites, though 7 of those medians were under 0.1 eV. No formation energy or size of a shift was checked. Where this model's barriers differ from a real gate's, a defect inside the oxide can take another charge there, and its energy differs by about its charge times that. In r²SCAN, doubling the cell's area (at one k-point) lowered the formation energies of charged defects inside the oxide by 0.07 to 0.21 eV in HfO₂ (four cases, averaging 3.5% of their mean size) and by 0.4 to 0.5 eV in SiO₂ (three, 23%). It moved two in amorphous Al₂O₃ by −0.1 and +0.7 eV, the second of which had rebuilt the small cell's glass, and two at an interface by up to 0.06 eV. A harder search, from other random starts, agreed within 0.02 eV in 22 of 23 sampled cases, and lowered one O vacancy in a glass by 1.4 eV (23%). Both used only PET-MAD. Further starts from another learned potential lowered 5 of 50 cases by over 0.1 eV, by a median of 0.4 eV (19%) and up to 4.8, and the method says whether this case had those. No search annealed, so a lower form can still be missed, above all in a glass.", "notes": ["In LAK, r²SCAN and PBEsol the oxide's inner atoms hold a little charge at the Fermi level, in the tails of the electrode's states or in states of their own.", "In HSE06, LAK, r²SCAN and PBEsol the program warned that some Bader basins are unstable, as they can be in a metal, so those atoms' charges are less sure."], "conventions": "A formation energy exchanges atoms with N₂ molecules. Edges and peaks count from the Fermi level, and the near atoms' places from the defect, with z rising through the oxide from interface 1 to 2. The barrier runs from the Fermi level to the oxide's conduction edge. The bands' shift fades towards a far electrode because the two are shorted. The barrier's shift follows that of the bands back to the nearer interface, and a positive one raises the electrode's effective work function.", "the_site_in_the_clean_stack_in_r²SCAN": [{"atom": "N55", "bonds_angstrom": ["Ti 2.11", "Ti 2.12", "Ti 2.12", "Ti 2.12", "Ti 2.14", "Ti 2.15"], "bader_charge": -1.82}], "formation_energy_eV": {"HSE06": 2.57, "LAK": 2.83, "r²SCAN": 2.96, "PBEsol": 2.71}, "electron_barrier_of_the_clean_interface_eV": {"HSE06": 0.53, "LAK": 0.4, "r²SCAN": 0.38, "PBEsol": 0.34}, "shift_of_that_barrier_eV": {"HSE06": 0.01, "LAK": 0.0, "r²SCAN": 0.0, "PBEsol": -0.01}, "agreement_of_the_functionals": {"formation_energy": "the same sign in all, with a spread of 0.39 eV, or 14% of its mean size", "shift_of_the_barrier": "within 0.02 eV of zero in all, with a spread of 0.02 eV"}, "relaxed_structure": {"r²SCAN": {"bonds_angstrom": {"Ti66": {"N62": 2.05, "N84": 2.08, "N56": 2.11, "N61": 2.11, "N32": 2.14}, "Ti57": {"N63": 2.05, "N54": 2.11, "N53": 2.12, "N79": 2.12, "N27": 2.13}, "Ti65": {"N60": 2.05, "N61": 2.09, "N83": 2.13, "N54": 2.13, "N31": 2.15}, "Ti58": {"N68": 2.03, "N28": 2.09, "N56": 2.1, "N53": 2.12, "N80": 2.13}, "Ti35": {"N3": 2.02, "N31": 2.1, "N27": 2.1, "N32": 2.11, "N28": 2.12}, "Ti87": {"N107": 2.07, "N80": 2.09, "N84": 2.11, "N79": 2.12, "N83": 2.13}}, "distances_across_the_vacancy_angstrom": {"Ti66–Ti65": {"now": 3.08, "clean": 2.98}, "Ti58–Ti35": {"now": 3.09, "clean": 2.98}, "Ti66–Ti58": {"now": 3.09, "clean": 2.99}, "Ti66–Ti87": {"now": 3.13, "clean": 2.99}, "Ti65–Ti35": {"now": 3.08, "clean": 3.0}, "Ti57–Ti35": {"now": 3.08, "clean": 3.0}}, "largest_move_of_a_host_atom_angstrom": {"within 5 Å": 0.1, "beyond": 0.02}, "near_atoms_angstrom": {"Ti66": [-2.14, -0.43, 0.0], "Ti57": [2.15, 0.42, -0.01], "Ti35": [0.01, -0.01, -2.19], "Ti65": [0.42, -2.16, -0.02], "Ti58": [-0.44, 2.15, -0.03], "Ti87": [0.0, 0.01, 2.25], "N84": [-2.07, -0.41, 2.08], "N80": [-0.41, 2.06, 2.09], "N56": [-2.48, 1.65, -0.05], "N53": [1.65, 2.48, -0.02], "N61": [-1.65, -2.49, -0.05], "N79": [2.07, 0.41, 2.1], "N83": [0.4, -2.07, 2.1], "N28": [-0.41, 2.06, -2.12], "N54": [2.49, -1.66, -0.03], "N32": [-2.06, -0.42, -2.14], "N27": [2.07, 0.4, -2.14], "N31": [0.42, -2.07, -2.16], "N3": [0.01, -0.01, -4.22], "N68": [-0.84, 4.15, 0.01], "N62": [-4.15, -0.83, -0.04], "N63": [4.16, 0.83, -0.02], "N60": [0.83, -4.16, -0.02], "N107": [0.0, -0.03, 4.32]}}}, "electrons": {"HSE06": {"oxide_edges_nearest_the_defect_in_the_clean_stack_eV": {"valence": -4.25, "conduction": 0.53}, "bader_charges": {"Ti66": 1.6, "Ti57": 1.6, "Ti65": 1.6, "Ti58": 1.66, "Ti35": 1.63, "Ti87": 1.62}, "their_changes_from_the_clean_stack": {"Ti66": -0.28, "Ti57": -0.27, "Ti65": -0.26, "Ti58": -0.25, "Ti35": -0.26, "Ti87": -0.22}, "spin_on_the_near_atoms_muB": 0.0, "shift_of_the_oxide's_bands_eV_by_distance_from_that_interface": {"4 Å": 0.01, "7 Å": 0.0, "9 Å": 0.0, "11 Å": 0.0, "14 Å": 0.01}}, "LAK": {"oxide_edges_nearest_the_defect_in_the_clean_stack_eV": {"valence": -3.52, "conduction": 0.4}, "bader_charges": {"Ti66": 1.61, "Ti57": 1.62, "Ti65": 1.62, "Ti58": 1.67, "Ti35": 1.63, "Ti87": 1.66}, "their_changes_from_the_clean_stack": {"Ti66": -0.29, "Ti57": -0.27, "Ti65": -0.26, "Ti58": -0.25, "Ti35": -0.29, "Ti87": -0.2}, "spin_on_the_near_atoms_muB": 0.0, "shift_of_the_oxide's_bands_eV_by_distance_from_that_interface": {"4 Å": 0.0, "7 Å": 0.0, "9 Å": 0.0, "11 Å": 0.0, "14 Å": 0.0}}, "r²SCAN": {"oxide_edges_nearest_the_defect_in_the_clean_stack_eV": {"valence": -3.34, "conduction": 0.38}, "bader_charges": {"Ti66": 1.57, "Ti57": 1.56, "Ti65": 1.57, "Ti58": 1.61, "Ti35": 1.58, "Ti87": 1.59}, "their_changes_from_the_clean_stack": {"Ti66": -0.27, "Ti57": -0.26, "Ti65": -0.26, "Ti58": -0.25, "Ti35": -0.26, "Ti87": -0.21}, "spin_on_the_near_atoms_muB": 0.0, "shift_of_the_oxide's_bands_eV_by_distance_from_that_interface": {"4 Å": 0.0, "7 Å": 0.0, "9 Å": 0.0, "11 Å": 0.0, "14 Å": 0.0}}, "PBEsol": {"oxide_edges_nearest_the_defect_in_the_clean_stack_eV": {"valence": -2.92, "conduction": 0.34}, "bader_charges": {"Ti66": 1.49, "Ti57": 1.48, "Ti65": 1.49, "Ti58": 1.53, "Ti35": 1.5, "Ti87": 1.5}, "their_changes_from_the_clean_stack": {"Ti66": -0.25, "Ti57": -0.24, "Ti65": -0.24, "Ti58": -0.23, "Ti35": -0.24, "Ti87": -0.2}, "spin_on_the_near_atoms_muB": 0.0, "shift_of_the_oxide's_bands_eV_by_distance_from_that_interface": {"4 Å": 0.0, "7 Å": 0.0, "9 Å": 0.0, "11 Å": -0.01, "14 Å": 0.0}}}, "run_times": ["search of the defect's forms with the learned potential PET-MAD (269 atoms): 158 s on 16 vCPUs (Intel Xeon).", "relaxation with r²SCAN, 2 runs (269 to 270 atoms): 133 to 1,566 s each on 16 vCPUs (AMD EPYC, Intel Xeon).", "single point with r²SCAN, 4 runs (269 to 270 atoms): 274 to 711 s each on 32 vCPUs (AMD EPYC, Intel Xeon).", "relaxations with a learned potential, and not DFT (269 atoms): 11 s on one shared H100.", "single point with HSE06 (270 atoms): 236 s on one H200.", "run in the DFT code that needed a larger machine (269 atoms): 4,376 s on 60 vCPUs (Intel Xeon).", "single point with HSE06 (269 atoms): 221 s on one H100.", "single point with LAK, 2 runs (269 to 270 atoms): 605 to 865 s each on 32 vCPUs (AMD EPYC).", "single point with PBEsol, 2 runs (269 to 270 atoms): 385 to 563 s each on 32 vCPUs (AMD EPYC)."]}